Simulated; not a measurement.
{"formula": "Rb2Be3Se4", "space_group": "Ibam", "property": "relaxed structure and formation energy", "method": {"name": "r²SCAN", "program": "dft", "known_error": "On compounds other than oxides and halides in our tests, it missed measured formation enthalpies by 0.06 eV per atom and volumes by 1.6% on average. Its competing phases and elements may have used any of our builds. Put on one zero, their energies agreed within 0.13 meV per atom in nine of ten, but about one magnetic run in fifty ended in another state."}, "notes": ["A learned potential took the relaxation's first steps, and DFT finished it. No distortion of lower symmetry was looked for, except any that an order of spins or orbitals brings, so the crystal may be unstable against one.", "The hull is built from a list of measured and predicted phases of these elements, in the same method. Most of those were relaxed by a learned potential and then loosely by DFT, which in a few left the potential's cell as it was.", "A label such as Be1 counts that element's sites, in the structure's order.", "The formation energy is relative to bcc Rb, hcp Be and trigonal Se.", "Our list of phases has no other structure of this formula, so none was compared.", "The gap in r²SCAN is typically 20 to 30% too narrow, by our tests."], "structure": {"cell": {"a": 5.517, "b": 10.903, "c": 13.787}, "sites": [["Rb", "8j", 0.2331, 0.3779, 0], ["Be", "4a", 0, 0, 0.25], ["Be", "8g", 0, 0.2639, 0.25], ["Se", "16k", 0.2268, 0.1314, 0.1601]], "relaxed_in": "r²SCAN", "before_relaxation": {"source": "a calculated one from the Open Quantum Materials Database", "space_group": "Ibam", "cell": {"a": 5.543, "b": 10.979, "c": 13.905}, "sites": [["Rb", "8j", 0.2334, 0.3773, 0], ["Be", "4a", 0, 0, 0.25], ["Be", "8g", 0, 0.2637, 0.25], ["Se", "16k", 0.2263, 0.1316, 0.1607]]}}, "values": {"formation_energy_eV_per_atom": -1.12, "energy_above_hull_meV_per_atom": 0, "cohesive_energy_eV_per_atom": 3.68, "band_gap_eV": 3.47, "gap_is_direct": false, "least_direct_gap_eV": 3.51, "density_g_per_cm3": 4.12, "volume_Å3_per_atom": 23.04, "magnetic_order": "none", "dimensions_of_bonding": 3, "is_polar": false, "nearest_neighbours_Å": {"Be–Se": 2.26, "Rb–Se": 3.48}, "neighbours": {"Rb": "8 Se at 3.48 to 3.56 Å [RbSe₈ cube]", "Be1": "4 Se at 2.27 Å [BeSe₄ tetrahedron, angles 102 to 114°]", "Be2": "4 Se (2 at 2.26 and 2 at 2.28 Å) [BeSe₄ tetrahedron, angles 101 to 119°]", "Se": "3 Be (1 at 2.26, 1 at 2.27 and 1 at 2.28 Å) and 4 Rb at 3.48 to 3.56 Å"}, "shortest_distances_of_other_pairs_Å": {"Be–Be": 2.77, "Rb–Rb": 3.7, "Rb–Be": 3.88}, "lowest_mixture_of_other_formulas": [{"formula": "Rb2BeSe2", "space_group": "P2_1/c", "share_of_atoms": 0.556, "formation_energy_eV_per_atom": -1.222, "structure_is_by_analogy": true}, {"formula": "BeSe", "space_group": "F-43m", "share_of_atoms": 0.444, "formation_energy_eV_per_atom": -0.939, "structure_is_from": "the Materials Project"}], "energy_above_that_mixture_meV_per_atom": -24}, "notes_on_the_results": {"notes": ["Through its 4 Se, Be1 shares edges with 2 Be, and corners with 4 Be (Be–Se–Be 113°). Through its 4 Se, Be2 shares edges with 3 Be, and corners with 2 Be (Be–Se–Be 113°). That count leaves out Rb.", "The relaxed crystal is itself among the listed phases, one from OQMD.", "No moments survive from a start with parallel spins.", "The band gap is indirect, from Γ to the zone-boundary point k = (0, 0, 1). The least direct gap lies at the zone-boundary point k = (0, 0, 1). Here k is in the reciprocal axes of the conventional cell."]}, "run_times": {"relaxation_and_ground_state": ["The learned potential PET-MAD, first guess at the structure, which DFT may not use (18 atoms): 9 s on 4 vCPUs (Intel Xeon).", "r²SCAN single point (18 atoms, 45 k-points, spin-polarised): 47 s on 4 vCPUs (Intel Xeon).", "r²SCAN single point (18 atoms, 135 k-points): 33 s on 16 vCPUs (Intel Xeon).", "r²SCAN relaxation (18 atoms, 45 k-points, 5 steps): 15 s on 16 vCPUs (Intel Xeon).", "r²SCAN single point with band energies (18 atoms, 32 k-points, bands at 58 k-points): 16 s on 16 vCPUs (Intel Xeon).", "r²SCAN single point with band energies (18 atoms, 32 k-points, bands at 18 k-points): 18 s on 4 vCPUs (Intel Xeon).", "Together these used 22 vCPU-minutes."]}}